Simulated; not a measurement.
{"formula": "SrCoF5", "space_group": "C2/c", "property": "lattice thermal conductivity", "of": {"temperature_K": 300}, "method": {"name": "the phonons' Boltzmann equation with three-phonon, four-phonon and isotope scattering but none by spins, and wave-like tunnelling between branches, on forces from r²SCAN+U", "program": "The DFT code, phono3py 4.13 and FourPhonon 1.3, with our own scripts for the force constants", "known_error": "In our tests near 300 K, some in PBEsol, crystals that were too anharmonic for this method or had imaginary modes came out at 0.3 to 4 times the measured value."}, "notes": ["The crystal is taken as perfectly ordered, and any mixing of its elements on one kind of site, as in a solid solution, would usually lower the conductivity, and greatly if their masses differ widely.", "The forces are those of the antiferromagnetic state that was calculated, at 0 K. Heat that the spins carry is left out, and so is their scattering of phonons. That scattering would lower the lattice's part, above all where the spins are disordered. In our test at 300 K, MnF₂, MnO and MnTe, and NiO and Fe₂O₃ with a U, came out at 0.7 to 1.4 times their measured conductivities, but Cr₂O₃ at 3.4 times.", "An element's sites are numbered in the order in which the structure lists them.", "Wavevectors q are in the reciprocal axes of the conventional cell.", "The remaining notes are on the crystal's structure and ground state.", "In our tests on five chlorides and bromides, the gap in r²SCAN with a U was up to 1.5 eV too narrow. We have tested no fluoride, whose gap may be several eV too narrow.", "r²SCAN+U can choose the wrong magnetic order, or give one to a crystal that really has none."], "caution": "Some of these results are doubtful; see the notes after them.", "values": {"conductivity_W_per_m_K": null}, "structure": {"cell": {"a": 9.311, "b": 6.69, "c": 7.828, "beta": 114.82}, "sites": [["Sr", "4e", 0, 0.4514, 0.25], ["Co", "4a", 0, 0, 0], ["F", "4e", 0, 0.0664, 0.25], ["F", "8f", 0.0124, 0.2887, 0.9728], ["F", "8f", 0.2151, 0.0189, 0.6098]], "relaxed_in": "r²SCAN+U (U = 2.3 eV on Co)", "starting_structure": "a calculated one from the Alexandria database"}, "ground_state": {"method": "r²SCAN+U", "program": "dft", "energy_above_hull_meV_per_atom": 0, "magnetic_order": "antiferromagnetic"}, "notes_on_the_results": {"notes": ["The conductivity isn't settled, since at 300 K the calculated widths of its phonons are on average 15.7% of their frequencies, counting none as over 100%, and we trust this perturbation theory only up to 8%. Without four-phonon scattering, whose calculated rates are unsure once they are so high, the mean width would be 5.5%. The fitted force constants give no imaginary phonon.", "The solution itself came to 1.06 W/(m K), as a mean over directions. That and the figures below may be far off, and count as no values. In our tests, crystals that were too anharmonic mostly came out at 0.4 to 0.9 times their measured conductivities, but CuI at 4 times. The force constants were fitted to the forces in 100 randomly displaced supercells, with Born charges found by perturbation theory with PBEsol+U, on the crystal as relaxed in that, with a U of 3.32 eV on Co.", "By direction, the solution came to 1.09 W/(m K) along a, 0.80 along b and 1.36 along c, and its principal values are 0.80, 1.03 and 1.36. The lowest lies along b.", "The heat capacity is 2.26 MJ/(m³ K). In displacements as large as classical thermal motion's, the cubic forces are 20% of the harmonic ones. The strongest bonds set that figure, which says little of a loosely held atom. Over all the modes, most of which carry little heat, the phonons' widths are on average 15.7% of their frequencies, and would be 5.5% without four-phonon scattering. Four-phonon collisions make 39% of the scattering of those that carry the heat.", "Half of the heat is carried by phonons below 120 cm⁻¹, and nine tenths below 348, in a spectrum that reaches 672. Half is carried by free paths of over 0.82 nm, in modes that hold 11% of the heat capacity. Half is carried by phonons that are faster than 2.0 km/s, and half by those that live longer than 0.43 ps. These medians follow whichever modes still carry the heat, so more scattering can raise them.", "By frequency, in steps of 50 cm⁻¹ from zero, the shares of the heat are 14, 26, 18, 10, 9, 5, 7, 1, 2 and 4%, with 3% above 500. By branch, counted from the lowest at each wavevector, the first 6 carry 5, 6, 5, 4, 7 and 9%, and the other 36 together 63%.", "These are the 8 modes with the largest shares of the heat on this mesh of 630 wavevectors, each with its number of equivalent wavevectors, its frequency, speed and lifetime, and their joint share: branch 2 at q = (0, 0, 1/7), ×2, 21 cm⁻¹, 6.6 km/s, 4.2 ps, 3.5%; branch 1 at q = (0, 1/9, 0), ×2, 9 cm⁻¹, 1.6 km/s, 22 ps, 0.9%; branch 4 at q = (0, 1/9, 0), ×2, 30 cm⁻¹, 4.8 km/s, 1.9 ps, 0.7%; branch 3 at q = (1/5, 1/9, −1/7), ×4, 37 cm⁻¹, 6.0 km/s, 0.30 ps, 0.4%; branch 1 at q = (1/5, 1/9, −2/7), ×4, 23 cm⁻¹, 4.8 km/s, 0.58 ps, 0.4%; branch 1 at q = (1/5, 4/9, −2/7), ×4, 38 cm⁻¹, 3.1 km/s, 1.2 ps, 0.3%; branch 31 at q = (0, 1/9, 1/7), ×4, 316 cm⁻¹, 5.7 km/s, 0.41 ps, 0.3%; branch 3 at q = (0, 1/9, 3/7), ×4, 59 cm⁻¹, 5.0 km/s, 0.43 ps, 0.2%. The modes nearest Γ also stand for the longer waves that the mesh misses, so their shares, and those of the lowest frequencies, depend on the mesh. The four-phonon rates are sampled at random, so the lifetime and share of a mode that is scattered mostly that way can be far off.", "It would be 91% higher without four-phonon scattering, the same with one isotope of each element, and the same by relaxation times, which treat every collision as resisting the flow. The rise without four-phonon scattering is more than those collisions' share suggests, partly since it rests on modes with little other scattering, which are sampled coarsely. Tunnelling between modes gives 47% of it, or 0.49 W/(m K), which is left out of the shares of the heat above. In grains of 100 nm, whose walls scatter every phonon, it is 1.05 W/(m K), or 99% as much. That includes 0.49 W/(m K) of tunnelling, which was calculated again with the walls' scattering added to the modes' widths. Of the heat in those grains, tunnelling aside, half is carried below 123 cm⁻¹ and nine tenths below 350, and the lowest three branches carry 16%. With tunnelling, the conductivity within such a grain is 1.07 W/(m K) along a, 0.79 along b and 1.35 along c. Tunnelling isn't calculated again for the mean values without four-phonon scattering and with one isotope of each element, but is held at 0.49 W/(m K).", "By the fitted force constants, the lowest optical mode at Γ is 19 cm⁻¹, with 100% of its kinetic energy on F (51% on F3 and 48% on F2); and the lowest mode of the waves that double the cell, at q = (1/2, 1/2, 0), is 24 cm⁻¹, with 99% of its kinetic energy on F (58% on F3 and 24% on F1). Under 40 cm⁻¹ the fit can be off by tens of cm⁻¹, and can hide a weak instability. A mode can be low because its atoms are heavy, so these shares needn't show which atom is held most loosely.", "At 300 K its phonons are strongly damped. Heat then also shifts their frequencies, which is left out, and can change the value by a third or more.", "In its harmonic spectrum, by frozen waves, a mode at Γ or on the zone's boundary is too soft, beside the calculation's noise, to be sure of its frequency or that it's real.", "The remaining notes are on the crystal's structure and ground state.", "Learned potentials relaxed some other structures of this formula and put them higher, and DFT didn't calculate them, so one may still be lower."]}, "run_times": {"this_property": ["Drawing of randomly displaced supercells: 2 s on 4 vCPUs (AMD EPYC).", "r²SCAN+U single point, 102 runs (spin-polarised): from 13 s (42 atoms, 2×2×2 k-mesh) to 48 s (70 atoms, 9 k-points) on 16 vCPUs, summing to 49 min.", "r²SCAN+U single point, 2 runs (42 atoms, 4 k-points, spin-polarised): 34 to 35 s each on 4 vCPUs (AMD EPYC).", "PBEsol+U single point, 4 runs (14 atoms, spin-polarised): from 9 s (30 k-points, light settings) to 14 s (48 k-points) on 4 vCPUs (AMD EPYC), summing to 46 s.", "PBEsol+U single point (14 atoms, 192 k-points, spin-polarised): 18 s on 16 vCPUs (AMD EPYC).", "PBEsol+U search for the lowest filling of the orbitals, 2 runs (14 atoms, 15 k-points, spin-polarised, light settings): 7 to 8 s each on 4 vCPUs (AMD EPYC).", "PBEsol+U relaxation (14 atoms, 48 k-points, spin-polarised, 5 steps): 11 s on 16 vCPUs (AMD EPYC).", "PBEsol+U single point with band energies, 3 runs (14 atoms, 192 k-points, spin-polarised): from 17 s (bands at 48 k-points) to 28 s (bands at 179 k-points) on 16 vCPUs (AMD EPYC), summing to 63 s.", "PBEsol+U DFPT permittivity and Born charges with their ground state (14 atoms, 75 k-points, further k-points of its own for the field's response, spin-polarised): 72 s on 16 vCPUs (AMD EPYC).", "phono3py and FourPhonon, phonon Boltzmann transport with three-phonon scattering and randomly sampled four-phonon processes, after a fit of force constants to given forces (14 atoms, 630 three-phonon q-points): 6.8 min on 16 vCPUs (AMD EPYC).", "Together these used 16 vCPU-hours."]}}